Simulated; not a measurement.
{"formula": "Na2H2S", "space_group": "I4/mmm", "property": "Bader charges", "method": {"name": "r²SCAN, with Bader's analysis of the density", "program": "our DFT code", "known_error": "In our tests on over 100 crystals, our DFT code's and VASP's mean charges of an element differed by 0.01 e in the median, and by about 0.3 e at most, in perchlorates, where our DFT code's match a calculation with all the electrons."}, "notes": ["A Bader charge is not an oxidation state: in a salt it's usually smaller, and in an alloy it also counts how the atoms share the space.", "Our own script averages the atoms' charges, and gives any maximum of the density on a bond between two like atoms of a non-metal or metalloid to those atoms.", "The remaining notes are on the crystal's structure and ground state.", "The gap in r²SCAN is typically 20 to 30% too narrow, by our tests."], "values": {"mean_charges_e": {"Na": 0.84, "H": -0.05, "S": -1.59}, "mean_basin_volumes_Å3": {"Na": 9.6, "H": 7.3, "S": 39.0}}, "structure": {"cell": {"a": 4.764, "c": 6.423}, "sites": [["Na", "4d", 0, 0.5, 0.25], ["H", "4e", 0, 0, 0.4414], ["S", "2a", 0, 0, 0]], "relaxed_in": "r²SCAN", "starting_structure": "a calculated one from the Alexandria database"}, "ground_state": {"method": "r²SCAN", "program": "our DFT code", "energy_above_hull_meV_per_atom": 39, "magnetic_order": "none"}, "run_times": {"this_property": ["Our DFT code, r²SCAN single point with Bader charges (5 atoms, 8×8×8 k-mesh): 5 s on 4 vCPUs (Intel Xeon)."]}}